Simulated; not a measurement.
{"formula": "W3MoSe8", "space_group": "P-6m2", "property": "surface energy and band edges", "of": {"face": "(0 0 0 1)", "terminations": ["Se, with Mo at 1.66 Å beneath it as cut", "Se, with W at 1.66 Å, Se at 3.33 Å, Se at 6.57 Å, W at 8.24 Å, Se at 9.90 Å, Se at 13.15 Å and W at 14.81 Å beneath it as cut"]}, "method": {"name": "r²SCAN+rVV10 on a slab, with HSE06 for the band edges that are marked so", "program": "dft", "known_error": "In our tests on ten faces, ionisation energies were on average 0.4 eV off in HSE06 and 0.8 in r²SCAN, and up to 1.1 and 1.7 too low (MgO), and seven faces' affinities 0.3 and 0.4 eV off on average, and up to 0.9 and 1.2; the surface energy is untested."}, "notes": ["Layers, chains or molecules can stay where they began, with forces under the limit, so the outer atoms' moves are unsure.", "The cut breaks no bond between nearest neighbours.", "The slab's two sides differ, so its energy and stress are their means, and any pair of numbers is in the order of the terminations.", "The slab is bare and stoichiometric. A learned potential (PET-OMat) chose its cut, and r²SCAN+rVV10 relaxed it from the crystal's own positions, with its middle held. A reconstruction may have been missed.", "The values leave out spin–orbit coupling."], "caution": "The crystal's structure or ground state is in some doubt; see the notes after the results.", "structure": {"cell": {"a": 3.301, "c": 26.27}, "sites": [["W", "1a", 0, 0, 0], ["W", "2h", "1/3", "2/3", 0.2502], ["Mo", "1b", 0, 0, 0.5], ["Se", "2g", 0, 0, 0.1868], ["Se", "2g", 0, 0, 0.3136], ["Se", "2h", "1/3", "2/3", 0.0634], ["Se", "2h", "1/3", "2/3", 0.4369]], "relaxed_in": "r²SCAN+rVV10", "starting_structure": "a calculated one from the Alexandria database", "slab": {"atoms": 24, "thickness_A": 52.5, "surface_cell": {"a": 3.3, "b": 3.3, "gamma": 120.0}}}, "values": {"mean_surface_energy_J_per_m2": 0.2, "cleavage_energy_meV_per_A2": 24.8, "ionisation_energy_eV": [5.09, 5.05], "electron_affinity_eV": [4.05, 4.01], "ionisation_energy_hse06_eV": [5.24, 5.21], "electron_affinity_hse06_eV": [3.81, 3.78], "mean_tensile_surface_stress_averaged_over_directions_N_per_m": 0.0, "outer_atoms_move_out_from_slab_middle_A": [{"Se": 0.0}, {"Se": 0.0}]}, "ground_state": {"method": "r²SCAN+rVV10", "program": "dft", "energy_above_hull_meV_per_atom": 1, "magnetic_order": "none"}, "notes_on_the_results": {"notes": ["Another cut of this face gives 0.2 J/m², as the mean of its two sides.", "The remaining notes are on the crystal's structure and ground state.", "The crystal's relaxation began in space group P3m1 with 12 atoms in the primitive cell, and ended within 0.03 Å of the higher symmetry of space group P-6m2.", "At its size, the gap in r²SCAN+rVV10 is typically 20 to 40% too narrow, by our tests, and can be under half the real one."]}, "run_times": {"this_property": ["The learned potential PET-OMat, first guess at the structure, which DFT may not use (12 atoms): 10 s on 4 vCPUs (Intel Xeon).", "The learned potential PET-OMat, screening and relaxations of candidate slabs, 2 runs: 2.4 min (at most 176 atoms, 1 face) and 5.8 min (at most 128 atoms, 14 faces) on 16 vCPUs (AMD EPYC).", "r²SCAN+rVV10 single point, 9 runs: from 7 s (12 atoms, 16 k-points, cell with vacuum) to 41 s (24 atoms, 49 k-points, cell with vacuum) on 4 vCPUs (AMD EPYC), summing to 3.5 min.", "r²SCAN+rVV10 relaxation in a fixed cell, 2 runs (12 atoms, 25 k-points, cell with vacuum): 14 s (4 steps) and 16 s (3 steps) on 4 vCPUs (AMD EPYC).", "r²SCAN+rVV10 relaxation in a fixed cell, 2 runs (24 atoms, 25 k-points, cell with vacuum, 2 steps): 12 to 13 s each on 16 vCPUs (AMD EPYC).", "r²SCAN+rVV10 single point with band energies, 2 runs (24 atoms, 49 k-points, bands at 19 k-points, cell with vacuum): 24 to 25 s each on 16 vCPUs (AMD EPYC).", "r²SCAN+rVV10 single point with band energies, 2 runs (12 atoms, bands at 1 k-point): 11 s (64 k-points) and 11 s (49 k-points) on 4 vCPUs (AMD EPYC).", "HSE06 single point with band energies (12 atoms, 64 k-points, bands at 3 k-points): 60 s on 16 vCPUs (AMD EPYC).", "HSE06 single point, 2 runs (12 atoms, 16 k-points, cell with vacuum): 28 to 30 s each on 16 vCPUs (AMD EPYC).", "Together these used 3.3 vCPU-hours.", "These runs were for 2 cuts of its faces together."]}}